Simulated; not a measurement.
{"formula": "CaIr2", "space_group": "Fd-3m", "property": "magnetic ground state among collinear orders", "method": {"name": "r²SCAN", "program": "dft", "known_error": "On metals with no moment on V to Ni or in an f shell in our tests, it told rightly whether a magnet has a net moment or is an antiferromagnet in 4 of 7, gave moments to 7 of 18 that have no magnetic order, and made weak magnets' moments several times too large."}, "notes": ["The moments are spins alone, and a site's is that within a sphere whose radius is about 0.4 of its atom's shortest bond.", "The values with spin–orbit coupling rest on a further run, with no atom moved and the spins started along c. All the others leave it out.", "The polarisation is averaged over about 0.1 eV.", "A real form can lie above another if it is made at high pressure or temperature. DFT can also misrank two forms, as r²SCAN puts rutile above anatase, and hcp Co above bcc."], "caution": "Some of these results are doubtful; see the notes after them.", "structure": {"origin_choice": 2, "cell": {"a": 7.53}, "sites": [["Ca", "8a", 0.125, 0.125, 0.125], ["Ir", "16d", 0.5, 0.5, 0.5]], "relaxed_in": "r²SCAN", "starting_structure": "a calculated one from the Materials Project"}, "values": {"magnetic_order": "ferromagnetic", "kind_of_order_is_decided_in_this_method": true, "net_moment_μB_per_formula_unit": 0.45, "magnetisation_T": 0.098, "site_moments_μB": {"Ir": 0.24}, "spin_polarisation_at_fermi_level_percent": 2, "with_spin_orbit": {"sizes_of_spin_moments_μB": {"Ir": 0.1}, "net_spin_moment_μB_per_formula_unit": 0.19}, "without_it_on_the_same_k_points": {"sizes_of_spin_moments_μB": {"Ir": 0.22}, "net_spin_moment_μB_per_formula_unit": 0.42}, "list_of_orders": [{"order": "parallel spins", "energy_meV_per_magnetic_atom": 0}, {"order": "no moments", "energy_meV_per_magnetic_atom": 3.8}]}, "ground_state": {"method": "r²SCAN", "program": "dft", "energy_above_hull_meV_per_atom": 21}, "notes_on_the_results": {"notes": ["By their coarse meshes of k-points, the list's energies can be several meV off.", "The crystal lies 21 meV per atom above another structure of this formula, one built by analogy with a form of MgIr₂, in space group P6_3/mmc.", "DFT often gives a metal weak moments that the real one lacks, so this one's may not be real.", "This is the lowest state found from seven collinear starts. The list's distances and energies, per Ir, are from rougher runs with fewer k-points, on the structure relaxed from parallel spins. With the full k-points, and relaxed only where that promised a gain, the best other state lies 4.8 meV per Ir higher.", "Spin–orbit coupling takes the ground state's density of states at the Fermi level from 0.61 to 0.90 per eV per atom. So large a change may come from a sharp peak, and is then unreliable."]}}